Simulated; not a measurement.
{"formula": "Mg5Au", "space_group": "Cmmm", "property": "electric field gradients and quadrupole couplings", "method": {"name": "r²SCAN", "program": "dft", "known_error": "These runs use's own PAW data, which differ from the ground state's."}, "notes": ["The gradients are for atoms at rest. Vzz is the tensor's principal value of largest size. A coupling is the size of eQVzz/h, for the isotope's tabulated quadrupole moment Q (Stone, IAEA, INDC(NDS)-0833, 2021). A site's number counts its element's sites in the structure's order.", "Spin–orbit coupling is left out, which can move the gradients at and beside Au. In our tests it moved some heavy elements' by next to nothing, and Bi's in Bi₂Se₃ by over half."], "caution": "Some of these results are doubtful; see the notes after them.", "structure": {"cell": {"a": 4.046, "b": 13.341, "c": 4.46}, "sites": [["Mg", "2a", 0, 0, 0], ["Mg", "4i", 0, 0.3364, 0], ["Mg", "4j", 0, 0.1545, 0.5], ["Au", "2c", 0.5, 0, 0.5]], "relaxed_in": "r²SCAN", "starting_structure": "a calculated one from the Alexandria database"}, "values": {"sites": {"Mg1": {"Vzz_1e21_V_per_m2": -0.41, "asymmetry": 0.35, "isotope": "25Mg", "quadrupole_coupling_size_MHz": 1.99, "highest_NQR_line_MHz": 0.582}, "Mg2": {"Vzz_1e21_V_per_m2": -0.12, "asymmetry": 0.45, "isotope": "25Mg", "quadrupole_coupling_size_MHz": 0.581, "highest_NQR_line_MHz": 0.168}, "Mg3": {"Vzz_1e21_V_per_m2": -0.22, "asymmetry": 0.56, "isotope": "25Mg", "quadrupole_coupling_size_MHz": 1.07, "highest_NQR_line_MHz": 0.305}, "Au": {"Vzz_1e21_V_per_m2": 6.03, "asymmetry": 0.18, "Vzz_axis": "along a", "isotope": "197Au", "quadrupole_coupling_size_MHz": 79.7, "highest_NQR_line_MHz": 40.1}}}, "ground_state": {"method": "r²SCAN", "program": "dft", "energy_above_hull_meV_per_atom": 78, "magnetic_order": "none"}, "notes_on_the_results": {"notes": ["At Au, a coarser mesh of k-points changes the gradient by 10%.", "By Löwdin's projections in the DFT code, Au's d orbitals hold 9.81 electrons, and dxy + dx²−y² − (dxz + dyz)/2 − dz² is 0.00, with z along the axis of Vzz. These counts move charge from anions to cations, so they compare only between sites with like neighbours, and to about 0.03 electron. A positive imbalance makes Vzz more positive, but uneven p orbitals, which aren't counted, often outweigh it.", "The gradient at Au is less sure than the known error says. Those of linear gold(I) were 11 to 38% too small, and those of square-planar gold(III) up to 1.9 mm/s off, most of all where the measured one is near zero.", "At Mg1, Mg2 and Mg3, a coarser mesh of k-points may change the gradient by up to a quarter, or by 0.04 × 10²¹ V/m² where it is small.", "The remaining notes are on the crystal's structure and ground state.", "Another structure of this formula, one from Alexandria in space group Cmcm, lies 15 meV per atom below the crystal."]}, "run_times": {"this_property": ["r²SCAN single point with electric field gradients (6 atoms, 3,200 k-points): 66 s on 4 vCPUs (Intel Xeon).", "r²SCAN single point with electric field gradients on a coarser k-mesh as a check (6 atoms, 1,512 k-points): 22 s on 4 vCPUs (Intel Xeon).", "r²SCAN single point (6 atoms, 756 k-points): 36 s on 4 vCPUs (Intel Xeon).", "Together these used 8.3 vCPU-minutes."]}}